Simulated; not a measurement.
{"series": "Hyperfine couplings: oxygen vacancies in amorphous In–Zn oxides", "what_changes": "Zn's share of the cations, and the rate of cooling where the members' names differ in it", "about": "These values are gathered from the members' own records, and the series may have further members that aren't given here. A pair of members is compared in the methods that have both. The methods disagree on it if two put it in opposite orders, each by more than any stated margin, and it's otherwise too close to tell if one is within that margin. Signs are counted likewise. A percentage is null where the mean size is within the margin. Agreement between methods doesn't show that they're right.", "quantities": [{"quantity": "the mean over a film of the standard deviation of the whole ESR pattern at charge +1, in mT", "methods_and_checks": ["Plane-wave PAW DFT in VASP 6.6.1, with the potentials In_d, Ga_d_GW, Zn, O and H, at 450 eV, in a periodic amorphous cell of about 72 metal atoms, made self-consistent at the one k-point (¼, ¼, ¼). Each run begins with a rough one in PBEsol, which in a charged cell gives a BRMIX warning, as it starts from neutral atoms. Every run is a single point at a structure that r²SCAN relaxed in our DFT code, in a cell that a learned potential had quenched. A defect's structure is a minimum from a search about one site. It needn't be the lowest there, nor its charge the stable one. The cell has one defect for about 100 O, and a uniform background cancels any charge. Its O are matched to the perfect film's by the least movement, which also names any vacant site, and a distance from the defect is from the nearest of that site and its H. r²SCAN and LAK are meta-GGAs, and HSE06 is a screened hybrid. A hyperfine coupling, as ESR or ENDOR sees it, is between the cell's one unpaired electron and a nucleus, with the atoms at rest, scalar relativity and no spin–orbit coupling. It has an isotropic (Fermi contact) part and a dipolar one, and its principal values include both. The core's polarisation is included for O, and left out for the metals. The nuclear g-factors are 5.586 for ¹H, −0.758 for ¹⁷O, 1.231 for ¹¹⁵In, 1.344 for ⁶⁹Ga and 0.350 for ⁶⁷Zn, from PySCF's table. An atom's spin is that within its own sphere, so the atoms' spins add up to less than one, and H's small sphere holds only about 37% of a neutral H atom's. The spread is the share of the atoms over which the spin lies, by the participation ratio of their spins' sizes. The pattern's standard deviation is that in field of all the ESR lines together, resolved splittings included, from the couplings of all the cell's In, Ga and H, taken as those isotopes, over all directions, at a g of 2 and in a much greater field. It isn't one line's width, and where one nucleus gives most of it, ESR may see separate lines. In, Ga and Zn count as bonded to O within 2.65, 2.35 and 2.5 Å, and to H within 2.45, 2.2 and 2.25, and H to O within 1.3. Such a form is almost never the stable one, and many sites have none. Of about 2,100, 99% lay over the mean of the two neighbouring charges in HSE06, and a neutral H atom by 1.7 to 3.2 eV. In eight small radicals in r²SCAN, each element's largest principal values were on average within 3% of those of PySCF with all electrons. In another, whose spin lies in a p orbital of O, r²SCAN's isotropic part there was 50% too large, and HSE06's 4%. At a Zn with spin in its d shell, the core's term that is left out can exceed the isotropic coupling. In six defects' cells in r²SCAN, four k-points moved the largest isotropic coupling by at most 3%, though in three the gap closed, so a larger cell, which wasn't tried, might not hold the electron so. LAK's and HSE06's values are at r²SCAN's structure, and would differ at their own. No second code has repeated a film. Against the largest principal values at ten nuclei, of interstitial Zn in ZnSe, H in CaF₂, muonium in MgO and the radicals ZnH, GaO and InO, HSE06's median miss was 5%, with eight within 30%, which passes our bars of 15% and three quarters. r²SCAN's was 5%, and LAK's 6%. But the only Ga and In among them, in GaO and InO, were 46 and 68% too small in HSE06, 30 and 44% in r²SCAN, and 10 and 12% in LAK. We found no measured coupling of a vacancy, or in a film. Sites with no such form, which can be most of them, give no value. Two sites that lead to one form count once, and a quantity is over those that have it in all its methods. The methods share their atoms, so they can agree on a difference that is only the sample's scatter."], "members": [{"member": "In:Ga:Zn = 1:0:0, cooled at 30 K/ps", "note": "Over 6 values, with a standard error of about 28.2. In 5, the form is shallow in r²SCAN, and may ionise in a larger cell.", "r²SCAN": 270.8, "LAK": 275.5, "HSE06": 292.5}, {"member": "In:Ga:Zn = 5:0:1, cooled at 30 K/ps", "note": "Over 10 values, with a standard error of about 29.1. In 8, the form is shallow in r²SCAN, and may ionise in a larger cell. In 1, the form is a separate and much higher structure.", "r²SCAN": 295.1, "LAK": 307.8, "HSE06": 326.0}, {"member": "In:Ga:Zn = 2:0:1, cooled at 30 K/ps", "note": "Over 11 values, with a standard error of about 24.8. In 9, the form is shallow in r²SCAN, and may ionise in a larger cell. In 3, the form relaxes to another structure in HSE06.", "r²SCAN": 347.2, "LAK": 366.7, "HSE06": 379.8}, {"member": "In:Ga:Zn = 1:0:1, cooled at 10 K/ps", "note": "Over 17 values, with a standard error of about 37.4. In 14, the form is shallow in r²SCAN, and may ionise in a larger cell. In 1, the form lies over another that a wider search found at its site. In 1, the form relaxes to another structure in HSE06.", "r²SCAN": 239.7, "LAK": 245.5, "HSE06": 264.1}, {"member": "In:Ga:Zn = 1:0:2, cooled at 10 K/ps", "note": "Over 17 values, with a standard error of about 25.2. In 12, the form is shallow in r²SCAN, and may ionise in a larger cell. In 3, the form lies over another that a wider search found at its site. In 1, the form relaxes to another structure in HSE06.", "r²SCAN": 180.8, "LAK": 182.1, "HSE06": 201.6}, {"member": "In:Ga:Zn = 1:0:3, cooled at 30 K/ps", "note": "Over 16 values, with a standard error of about 39.1. In 15, the form is shallow in r²SCAN, and may ionise in a larger cell. In 1, the form relaxes to another structure in HSE06, and ionises. In 1, the form lies over another that a wider search found at its site.", "r²SCAN": 136.6, "LAK": 140.0, "HSE06": 150.8}, {"member": "In:Ga:Zn = 1:0:5, cooled at 30 K/ps", "note": "Over 11 values, with a standard error of about 42.0. In 8, the form is shallow in r²SCAN, and may ionise in a larger cell. In 1, the form lies over another that a wider search found at its site.", "r²SCAN": 108.1, "LAK": 110.8, "HSE06": 120.6}], "agreement": {"margin": 59.4, "all methods": {"on_each_member's_sign": {"agree": 7, "disagree": 0}, "on_each_pair's_order": {"agree": 14, "disagree": 0, "too_close_to_tell": 7}}, "LAK against r²SCAN": {"on_each_member's_sign": {"agree": 7, "disagree": 0}, "on_each_pair's_order": {"agree": 14, "disagree": 0, "too_close_to_tell": 7}, "mean_difference": 7.16, "mean_absolute_difference_as_percent_of_the_mean_size": 3.2, "mean_absolute_difference_in_changes_between_members_as_percent_of_their_mean_size": 6.8}, "HSE06 against r²SCAN": {"on_each_member's_sign": {"agree": 7, "disagree": 0}, "on_each_pair's_order": {"agree": 14, "disagree": 0, "too_close_to_tell": 7}, "mean_difference": 22.4, "mean_absolute_difference_as_percent_of_the_mean_size": 10.0, "mean_absolute_difference_in_changes_between_members_as_percent_of_their_mean_size": 8.7}}}, {"quantity": "the mean over a film of ¹¹⁵In's isotropic coupling at the metal with the most spin at charge +1, in MHz", "methods_and_checks": ["Plane-wave PAW DFT in VASP 6.6.1, with the potentials In_d, Ga_d_GW, Zn, O and H, at 450 eV, in a periodic amorphous cell of about 72 metal atoms, made self-consistent at the one k-point (¼, ¼, ¼). Each run begins with a rough one in PBEsol, which in a charged cell gives a BRMIX warning, as it starts from neutral atoms. Every run is a single point at a structure that r²SCAN relaxed in our DFT code, in a cell that a learned potential had quenched. A defect's structure is a minimum from a search about one site. It needn't be the lowest there, nor its charge the stable one. The cell has one defect for about 100 O, and a uniform background cancels any charge. Its O are matched to the perfect film's by the least movement, which also names any vacant site, and a distance from the defect is from the nearest of that site and its H. r²SCAN and LAK are meta-GGAs, and HSE06 is a screened hybrid. A hyperfine coupling, as ESR or ENDOR sees it, is between the cell's one unpaired electron and a nucleus, with the atoms at rest, scalar relativity and no spin–orbit coupling. It has an isotropic (Fermi contact) part and a dipolar one, and its principal values include both. The core's polarisation is included for O, and left out for the metals. The nuclear g-factors are 5.586 for ¹H, −0.758 for ¹⁷O, 1.231 for ¹¹⁵In, 1.344 for ⁶⁹Ga and 0.350 for ⁶⁷Zn, from PySCF's table. An atom's spin is that within its own sphere, so the atoms' spins add up to less than one, and H's small sphere holds only about 37% of a neutral H atom's. The spread is the share of the atoms over which the spin lies, by the participation ratio of their spins' sizes. The pattern's standard deviation is that in field of all the ESR lines together, resolved splittings included, from the couplings of all the cell's In, Ga and H, taken as those isotopes, over all directions, at a g of 2 and in a much greater field. It isn't one line's width, and where one nucleus gives most of it, ESR may see separate lines. In, Ga and Zn count as bonded to O within 2.65, 2.35 and 2.5 Å, and to H within 2.45, 2.2 and 2.25, and H to O within 1.3. Such a form is almost never the stable one, and many sites have none. Of about 2,100, 99% lay over the mean of the two neighbouring charges in HSE06, and a neutral H atom by 1.7 to 3.2 eV. In eight small radicals in r²SCAN, each element's largest principal values were on average within 3% of those of PySCF with all electrons. In another, whose spin lies in a p orbital of O, r²SCAN's isotropic part there was 50% too large, and HSE06's 4%. At a Zn with spin in its d shell, the core's term that is left out can exceed the isotropic coupling. In six defects' cells in r²SCAN, four k-points moved the largest isotropic coupling by at most 3%, though in three the gap closed, so a larger cell, which wasn't tried, might not hold the electron so. LAK's and HSE06's values are at r²SCAN's structure, and would differ at their own. No second code has repeated a film. Against the largest principal values at ten nuclei, of interstitial Zn in ZnSe, H in CaF₂, muonium in MgO and the radicals ZnH, GaO and InO, HSE06's median miss was 5%, with eight within 30%, which passes our bars of 15% and three quarters. r²SCAN's was 5%, and LAK's 6%. But the only Ga and In among them, in GaO and InO, were 46 and 68% too small in HSE06, 30 and 44% in r²SCAN, and 10 and 12% in LAK. We found no measured coupling of a vacancy, or in a film. Sites with no such form, which can be most of them, give no value. Two sites that lead to one form count once, and a quantity is over those that have it in all its methods. The methods share their atoms, so they can agree on a difference that is only the sample's scatter."], "members": [{"member": "In:Ga:Zn = 1:0:0, cooled at 30 K/ps", "note": "Over 6 values, with a standard error of about 320. In 5, the form is shallow in r²SCAN, and may ionise in a larger cell.", "r²SCAN": 2450.0, "LAK": 2523.0, "HSE06": 2656.0}, {"member": "In:Ga:Zn = 5:0:1, cooled at 30 K/ps", "note": "Over 10 values, with a standard error of about 305. In 8, the form is shallow in r²SCAN, and may ionise in a larger cell. In 1, the form is a separate and much higher structure.", "r²SCAN": 2806.0, "LAK": 2946.0, "HSE06": 3107.0}, {"member": "In:Ga:Zn = 2:0:1, cooled at 30 K/ps", "note": "Over 11 values, with a standard error of about 252. In 9, the form is shallow in r²SCAN, and may ionise in a larger cell. In 3, the form relaxes to another structure in HSE06.", "r²SCAN": 3344.0, "LAK": 3544.0, "HSE06": 3660.0}, {"member": "In:Ga:Zn = 1:0:1, cooled at 10 K/ps", "note": "Over 14 values, with a standard error of about 332. In 12, the form is shallow in r²SCAN, and may ionise in a larger cell.", "r²SCAN": 2711.0, "LAK": 2801.0, "HSE06": 2988.0}, {"member": "In:Ga:Zn = 1:0:2, cooled at 10 K/ps", "note": "Over 12 values, with a standard error of about 192. In 9, the form is shallow in r²SCAN, and may ionise in a larger cell. In 2, the form lies over another that a wider search found at its site. In 1, the form relaxes to another structure in HSE06.", "r²SCAN": 2179.0, "LAK": 2232.0, "HSE06": 2438.0}, {"member": "In:Ga:Zn = 1:0:3, cooled at 30 K/ps", "note": "Over 6 values, with a standard error of about 310. In 6, the form is shallow in r²SCAN, and may ionise in a larger cell.", "r²SCAN": 2978.0, "LAK": 3204.0, "HSE06": 3333.0}, {"member": "In:Ga:Zn = 1:0:5, cooled at 30 K/ps", "note": "Over 5 values, with a standard error of about 487. In 4, the form is shallow in r²SCAN, and may ionise in a larger cell. In 1, the form lies over another that a wider search found at its site.", "r²SCAN": 2137.0, "LAK": 2230.0, "HSE06": 2414.0}], "agreement": {"margin": 689.0, "all methods": {"on_each_member's_sign": {"agree": 7, "disagree": 0}, "on_each_pair's_order": {"agree": 5, "disagree": 0, "too_close_to_tell": 16}}, "LAK against r²SCAN": {"on_each_member's_sign": {"agree": 7, "disagree": 0}, "on_each_pair's_order": {"agree": 5, "disagree": 0, "too_close_to_tell": 16}, "mean_difference": 125.0, "mean_absolute_difference_as_percent_of_the_mean_size": 4.7, "mean_absolute_difference_in_changes_between_members_as_percent_of_their_mean_size": null}, "HSE06 against r²SCAN": {"on_each_member's_sign": {"agree": 7, "disagree": 0}, "on_each_pair's_order": {"agree": 5, "disagree": 0, "too_close_to_tell": 16}, "mean_difference": 284.0, "mean_absolute_difference_as_percent_of_the_mean_size": 10.7, "mean_absolute_difference_in_changes_between_members_as_percent_of_their_mean_size": null}}}, {"quantity": "the mean over a film of ⁶⁷Zn's isotropic coupling at the metal with the most spin at charge +1, in MHz", "methods_and_checks": ["Plane-wave PAW DFT in VASP 6.6.1, with the potentials In_d, Ga_d_GW, Zn, O and H, at 450 eV, in a periodic amorphous cell of about 72 metal atoms, made self-consistent at the one k-point (¼, ¼, ¼). Each run begins with a rough one in PBEsol, which in a charged cell gives a BRMIX warning, as it starts from neutral atoms. Every run is a single point at a structure that r²SCAN relaxed in our DFT code, in a cell that a learned potential had quenched. A defect's structure is a minimum from a search about one site. It needn't be the lowest there, nor its charge the stable one. The cell has one defect for about 100 O, and a uniform background cancels any charge. Its O are matched to the perfect film's by the least movement, which also names any vacant site, and a distance from the defect is from the nearest of that site and its H. r²SCAN and LAK are meta-GGAs, and HSE06 is a screened hybrid. A hyperfine coupling, as ESR or ENDOR sees it, is between the cell's one unpaired electron and a nucleus, with the atoms at rest, scalar relativity and no spin–orbit coupling. It has an isotropic (Fermi contact) part and a dipolar one, and its principal values include both. The core's polarisation is included for O, and left out for the metals. The nuclear g-factors are 5.586 for ¹H, −0.758 for ¹⁷O, 1.231 for ¹¹⁵In, 1.344 for ⁶⁹Ga and 0.350 for ⁶⁷Zn, from PySCF's table. An atom's spin is that within its own sphere, so the atoms' spins add up to less than one, and H's small sphere holds only about 37% of a neutral H atom's. The spread is the share of the atoms over which the spin lies, by the participation ratio of their spins' sizes. The pattern's standard deviation is that in field of all the ESR lines together, resolved splittings included, from the couplings of all the cell's In, Ga and H, taken as those isotopes, over all directions, at a g of 2 and in a much greater field. It isn't one line's width, and where one nucleus gives most of it, ESR may see separate lines. In, Ga and Zn count as bonded to O within 2.65, 2.35 and 2.5 Å, and to H within 2.45, 2.2 and 2.25, and H to O within 1.3. Such a form is almost never the stable one, and many sites have none. Of about 2,100, 99% lay over the mean of the two neighbouring charges in HSE06, and a neutral H atom by 1.7 to 3.2 eV. In eight small radicals in r²SCAN, each element's largest principal values were on average within 3% of those of PySCF with all electrons. In another, whose spin lies in a p orbital of O, r²SCAN's isotropic part there was 50% too large, and HSE06's 4%. At a Zn with spin in its d shell, the core's term that is left out can exceed the isotropic coupling. In six defects' cells in r²SCAN, four k-points moved the largest isotropic coupling by at most 3%, though in three the gap closed, so a larger cell, which wasn't tried, might not hold the electron so. LAK's and HSE06's values are at r²SCAN's structure, and would differ at their own. No second code has repeated a film. Against the largest principal values at ten nuclei, of interstitial Zn in ZnSe, H in CaF₂, muonium in MgO and the radicals ZnH, GaO and InO, HSE06's median miss was 5%, with eight within 30%, which passes our bars of 15% and three quarters. r²SCAN's was 5%, and LAK's 6%. But the only Ga and In among them, in GaO and InO, were 46 and 68% too small in HSE06, 30 and 44% in r²SCAN, and 10 and 12% in LAK. We found no measured coupling of a vacancy, or in a film. Sites with no such form, which can be most of them, give no value. Two sites that lead to one form count once, and a quantity is over those that have it in all its methods. The methods share their atoms, so they can agree on a difference that is only the sample's scatter."], "members": [{"member": "In:Ga:Zn = 1:0:2, cooled at 10 K/ps", "note": "Over 5 values, with a standard error of about 35. In 3, the form is shallow in r²SCAN, and may ionise in a larger cell. In 1, the form lies over another that a wider search found at its site.", "r²SCAN": 173.0, "LAK": 174.0, "HSE06": 184.0}, {"member": "In:Ga:Zn = 1:0:3, cooled at 30 K/ps", "note": "Over 10 values, with a standard error of about 18. In 9, the form is shallow in r²SCAN, and may ionise in a larger cell. In 1, the form relaxes to another structure in HSE06, and ionises. In 1, the form lies over another that a wider search found at its site.", "r²SCAN": 245.0, "LAK": 260.0, "HSE06": 261.0}, {"member": "In:Ga:Zn = 1:0:5, cooled at 30 K/ps", "note": "Over 6 values, with a standard error of about 39. In 4, the form is shallow in r²SCAN, and may ionise in a larger cell.", "r²SCAN": 202.0, "LAK": 206.0, "HSE06": 219.0}], "agreement": {"margin": 54.0, "all methods": {"on_each_member's_sign": {"agree": 3, "disagree": 0}, "on_each_pair's_order": {"agree": 1, "disagree": 0, "too_close_to_tell": 2}}, "LAK against r²SCAN": {"on_each_member's_sign": {"agree": 3, "disagree": 0}, "on_each_pair's_order": {"agree": 1, "disagree": 0, "too_close_to_tell": 2}, "mean_difference": 6.67, "mean_absolute_difference_as_percent_of_the_mean_size": 3.2, "mean_absolute_difference_in_changes_between_members_as_percent_of_their_mean_size": null}, "HSE06 against r²SCAN": {"on_each_member's_sign": {"agree": 3, "disagree": 0}, "on_each_pair's_order": {"agree": 1, "disagree": 0, "too_close_to_tell": 2}, "mean_difference": 14.7, "mean_absolute_difference_as_percent_of_the_mean_size": 7.1, "mean_absolute_difference_in_changes_between_members_as_percent_of_their_mean_size": null}}}]}